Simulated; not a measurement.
{"formula": "NaTl2Cr3F12", "space_group": "C2/m", "property": "orbital make-up of the electronic states", "method": {"name": "r²SCAN+U (U = 1 eV on Cr), with Löwdin's projections of the states", "program": "our DFT code", "known_error": "In our tests on eleven compounds of Cr to Ni, VASP's U, which acts on other orbitals than our DFT code's, gave the d states 1 to 9 points more of the valence edge, in one made the lowest empty state another band's, and moved the d states' centre up by up to 0.4 eV and the anion's p down by up to 0.6 in the five where those were compared, while another choice of orbitals often changes a share by 10 to 60% of itself."}, "notes": ["Our DFT code projects the states on free atoms' orbitals, made orthogonal by Löwdin's method, and our own script averages over energy, so counts and shares are approximate.", "A shell's centre is the mean energy of the middle 80% of its filled states, over all its element's atoms, and its marks are the means around their 10% and 90% points. Its count includes its share of the bonds, so a formally empty shell has one too.", "What a shell has below the lowest energy that is counted, as in the 2s bands of N, O and F, is left out, so its count can be short.", "Energies are from the valence-band top, and states are counted down to −12 eV, or −17 for Tl 6s. A shell may have gaps between its marks, so its centre is a mean and needn't be a level. Weight in a distant band can pull a mark far out, and the centre too.", "The U lowers the filled states of the shell that it acts on and raises the empty ones, so these figures depend on its size.", "The shares of the highest filled and the lowest empty state are means over any states that are degenerate with them. Those within 0.3 eV can differ, since a flatter band nearby can outweigh that state.", "The rest of the states lies in shells that aren't named, such as most elements' outer s, or in no orbital, as between the atoms. Most metals' empty p shells aren't projected on, so their neighbours' counts and shares take in part of that weight.", "These states are calculated without spin–orbit coupling, which would split Tl 6p.", "The remaining notes are on the crystal's structure and ground state.", "In our tests on five chlorides and bromides, the gap in r²SCAN with a U was up to 1.5 eV too narrow. We have tested no fluoride, whose gap may be several eV too narrow.", "r²SCAN+U can choose the wrong magnetic order, or give one to a crystal that really has none."], "structure": {"cell": {"a": 12.54, "b": 7.281, "c": 7.064, "beta": 121.93}, "sites": [["Na", "2a", 0, 0, 0], ["Tl", "4i", 0.3422, 0, 0.1091], ["Cr", "2c", 0, 0, 0.5], ["Cr", "4f", 0.25, 0.25, 0.5], ["F", "4i", 0.1118, 0, 0.8094], ["F", "4i", 0.3058, 0, 0.5754], ["F", "8j", 0.0898, 0.1929, 0.458], ["F", "8j", 0.1813, 0.2029, 0.1941]], "relaxed_in": "r²SCAN+U (U = 1 eV on Cr)", "starting_structure": "a calculated one from the Alexandria database"}, "values": {"filled_shells": {"Tl 6s": {"electrons_per_atom": 1.9, "centre_eV": -2.19, "lower_mark_eV": -4.9, "upper_mark_eV": -1.0}, "Tl 6p": {"electrons_per_atom": 0.4, "centre_eV": -3.02, "lower_mark_eV": -5.1, "upper_mark_eV": -0.7}, "Cr 3d": {"electrons_per_atom": 3.9, "centre_eV": -2.21, "lower_mark_eV": -5.6, "upper_mark_eV": -0.1}, "F 2p": {"electrons_per_atom": 5.6, "centre_eV": -3.73, "lower_mark_eV": -5.7, "upper_mark_eV": -2.1}}, "shares_within_0.3_eV_of_the_valence_band_top_percent": {"Cr 3d": 63, "F 2p": 31, "Tl 6s": 2, "Tl 6p": 1, "the rest": 3}, "shares_within_0.3_eV_of_the_conduction_band_bottom_percent": {"Cr 3d": 81, "F 2p": 10, "the rest": 9}, "shares_of_the_highest_filled_state_percent": {"Cr 3d": 58, "F 2p": 34, "Tl 6s": 4, "Tl 6p": 1, "the rest": 4}, "shares_of_the_lowest_empty_state_percent": {"Cr 3d": 82, "F 2p": 9, "the rest": 9}}, "ground_state": {"method": "r²SCAN+U", "program": "our DFT code", "energy_above_hull_meV_per_atom": 6, "magnetic_order": "antiferromagnetic"}, "notes_on_the_results": {"notes": ["The remaining notes are on the crystal's structure and ground state.", "The crystal's relaxation began in space group R-3m with 18 atoms in the primitive cell, and didn't keep that symmetry."]}, "run_times": {"this_property": ["Our DFT code, r²SCAN+U single point with density of states (36 atoms, 48 k-points, 384-point k-mesh for the density of states, spin-polarised): 6.2 min on 16 vCPUs (Intel Xeon)."]}}